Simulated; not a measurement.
{"formula": "C7H8N4S", "space_group": "P2_1", "property": "refractive index and optical absorption", "method": {"name": "r²SCAN+rVV10 by independent particles, moved to HSE06's gap, without excitons, local fields, phonons or spin–orbit coupling", "program": "dft", "known_error": "In our tests on three crystals of molecules or rare-gas atoms the refractive index was 6 to 9% too high, partly because their relaxed cells are denser than the measured ones."}, "notes": ["Local fields, which are strong in a molecule or a molecular ion, would lower the index most along its bonds, and can halve the birefringence.", "The onsets rest on HSE06's gap, which is too narrow in such crystals, and leave out excitons, which lower a real edge and so take back much of that error, or reverse it. In our two tests, that gap lay 0.3 and 0.4 eV above the measured edge of absorption.", "Coordinates of k are in the reciprocal axes of the conventional cell.", "The remaining notes are on the crystal's structure and ground state.", "In a crystal of molecules, the gap in r²SCAN+rVV10 was typically 35 to 45% narrower than by G₀W₀ in our tests."], "structure": {"cell": {"a": 4.23, "b": 5.436, "c": 17.138, "beta": 90.97}, "sites": [["C", "2a", 0.036, 0, 0.3537], ["C", "2a", 0.2195, 0.3672, 0.9477], ["C", "2a", 0.2678, 0.3618, 0.7427], ["C", "2a", 0.2757, 0.135, 0.621], ["C", "2a", 0.3597, 0.509, 0.8802], ["C", "2a", 0.3817, 0.1619, 0.6991], ["C", "2a", 0.4112, 0.5369, 0.249], ["H", "2a", 0.027, 0.8161, 0.4565], ["H", "2a", -0.0083, 0.2899, 0.9297], ["H", "2a", 0.207, 0.1249, 0.3804], ["H", "2a", 0.1876, 0.4864, 0.9981], ["H", "2a", 0.2039, 0.6562, 0.8596], ["H", "2a", 0.2706, 0.3733, 0.2581], ["H", "2a", 0.3751, 0.2158, 0.9647], ["H", "2a", 0.413, 0.0922, 0.1039], ["N", "2a", 0.057, 0.533, 0.7186], ["N", "2a", 0.0636, 0.3155, 0.5994], ["N", "2a", 0.4068, 0.3485, 0.8137], ["N", "2a", 0.398, 0.6498, 0.1805], ["S", "2a", 0.3878, 0.9169, 0.5581]], "relaxed_in": "r²SCAN+rVV10", "starting_structure": "a measured one from the Crystallography Open Database"}, "values": {"refractive_index_at_long_wavelengths": 1.87, "electronic_permittivity": 3.48, "refractive_index_at_589_nm": 1.94, "refractive_index_at_589_nm_by_polarisation": {"at 10° from a": 1.74, "along b": 1.93, "at 11° from c": 2.14}, "birefringence_at_long_wavelengths": 0.335, "birefringence_at_589_nm": 0.405, "abbe_number": 14, "onset_of_direct_absorption_at_1_per_μm_eV": 3.77, "onset_above_band_gap_eV": 0.32, "onset_of_direct_absorption_at_10_per_μm_eV": 3.87, "direct_absorption_at_589_nm_per_μm": 0, "efficiency_of_an_ideal_solar_cell_0.5_μm_thick_by_direct_absorption_percent": 0.3}, "ground_state": {"method": "r²SCAN+rVV10", "program": "dft", "energy_above_hull_meV_per_atom": 191, "magnetic_order": "none"}, "notes_on_the_results": {"notes": ["Every transition is moved up by 0.85 eV, which makes the least direct gap 3.77 eV, as in HSE06. The band gap in HSE06 is 3.44 eV, and without phonons nothing is absorbed between the two.", "The transition across r²SCAN+rVV10's least direct gap, at a point near k = (0.07, 0.4, −0.09), is weak: its Kane energy 2|p|²/m is 0.05 eV, as a mean over polarisations. The first transition at that point whose mean Kane energy is 1 eV or more lies 0.28 eV higher.", "The polarisations' onsets lie close together: their spread, from where one reaches 1 per μm to where all do, is 0.05 eV.", "Up to 11 eV, the mean ε₂, smoothed by 0.1 eV, has 6 peaks, of which the lowest in energy and the most prominent are 6.3 at 4.1 eV, 2.1 at 4.9 eV, 5.3 at 5.8 eV and 2.1 at 7.1 eV.", "The remaining notes are on the crystal's structure and ground state.", "Its volume ends 6% smaller than in the measured structure from which it began. The calculation leaves out thermal and zero-point expansion."]}, "run_times": {"this_property": ["HSE06 single point with band energies (40 atoms, 30 k-points, bands at 8 k-points): 47 s on 16 vCPUs (AMD EPYC).", "r²SCAN+rVV10 single point with independent-particle optics (40 atoms, 48 k-points, 24-point k-mesh for the optics, 159 bands, k·p interpolation between the k-points): 25 s on 16 vCPUs (AMD EPYC).", "r²SCAN+rVV10 single point with independent-particle optics (40 atoms, 48 k-points, 1 k-point for the optics, 56 empty bands): 25 s on 16 vCPUs (AMD EPYC).", "Together these used 26 vCPU-minutes."]}}